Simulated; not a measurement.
{"formula": "Cu3P4S3Br3", "space_group": "Pnma", "property": "point defect", "of": {"defect": "O on Br's site", "site": ["Br", "8d", 0.1959, 0.0488, 0.836]}, "method": {"name": "HSE06 supercell at one k-point, with the atoms held where r²SCAN left them after a search in PBEsol, and corrected for its size", "program": "VASP 6.6.1, with our DFT code for the band gap and the permittivities, and pydefect 0.10.1 for the correction"}, "notes": ["Only the nearest neighbours are listed, so longer bonds may be left out.", "The remaining notes are on the crystal's structure and ground state.", "r²SCAN binds monovalent Cu in halides too weakly against divalent Cu and the metal, by 0.3 to 0.5 eV for each Cu atom in our tests against measurement. So it makes the real CuCl, CuBr and CuI unstable, and halides with less Cu too stable.", "r²SCAN puts Cu's and Ag's filled d levels too high, so such a compound's gap is typically 0.6 to 1.1 eV too narrow, and can close."], "caution": "Some of these results are doubtful; see the notes after them.", "values": {"host_band_gap_eV": 2.71, "stable_charges": [0, -1], "transition_levels": [{"charges": "0/-1", "above_valence_band_eV": 1.18, "below_conduction_band_eV": 1.52}]}, "structure": {"cell": {"a": 18.899, "b": 9.852, "c": 6.611}, "sites": [["Cu", "4c", 0.1335, 0.25, -0.0224], ["Cu", "8d", 0.1843, 0.0172, 0.4688], ["P", "4c", 0.0232, 0.25, 0.8982], ["P", "4c", 0.3508, 0.25, 0.5622], ["P", "8d", 0.1147, 0.6345, 0.3373], ["S", "4c", 0.4415, 0.25, 0.3818], ["S", "8d", 0.0086, 0.5856, 0.2837], ["Br", "4c", 0.1566, 0.25, 0.3414], ["Br", "8d", 0.1959, 0.0488, 0.836]], "relaxed_in": "r²SCAN", "starting_structure": "a calculated one from the Materials Project"}, "ground_state": {"method": "r²SCAN", "program": "our DFT code", "energy_above_hull_meV_per_atom": 14, "magnetic_order": "none"}, "notes_on_the_results": {"notes": ["Charges from +1 to −1 were calculated, in a supercell of 104 atoms whose images lie 11.9 Å apart. There, at one mean-value k-point, away from Γ, VASP relaxed ten defect structures with PBEsol, and then, with r²SCAN, the best at each charge that the defect held. A relaxation stops, often at its first step in the second functional, once it is predicted to gain under 4 meV more in the first or 8 meV in the second, and that gain is counted. One that runs out of steps may have up to 50 meV left. The size correction (after Kumagai and Oba) uses a static permittivity of 5.8 to 7.4 by axis. Of two sites it is on the one that is lowest at a charge of −1, by 0.06 eV in PBEsol. Its other charges were started only there, and on another site its levels may differ.", "VASP then ran HSE06 on three of the defect's structures and on the perfect cell, with the atoms held. Those are the states that were stable in r²SCAN or might become so, and the hybrid hasn't tested any other charge. The valence-band top is the perfect cell's highest level, moved by r²SCAN's step from its k-point to the true top, and the gap of 2.7 eV is HSE06's by our DFT code.", "As the Fermi level rises through the gap, the defect's charge goes from 0 to −1. (0/−1) lies 1.18 eV above the valence-band top and 1.52 eV below the conduction-band bottom. No positive state was found to be stable in the gap (though the crossing (+1/0) lies only 0.41 eV inside the valence band).", "Counting from the valence-band top, the study from r²SCAN's energies, in the same gap, has (+1/0) at 0.34 eV; (0/−1) at 1.27 eV.", "At a charge of −1, it has 3 Cu at 1.83 to 1.88 Å, where Br had 3 Cu at 2.46 to 2.51 Å, and 2 Cu atoms have moved 0.8 to 0.9 Å towards the defect's site. At a charge of 0, with one unpaired electron and 62% of the atoms' spin on one O and one Cu, it has 3 Cu at 1.87 Å, where Br had 3 Cu at 2.46 to 2.51 Å, and lies 0.3 Å off the site, and 2 Cu atoms have moved 0.7 to 0.8 Å towards the defect's site.", "HSE06 often makes so wide a gap too narrow, by a few tenths of an eV or, in the widest, by over 2 eV, so levels may lie further from one edge or both than is given, and one just inside the true gap may be missed."], "on_the_method": {"known_error": "Only two deep acceptors' levels were checked, which were 0.06 and 0.13 eV deeper than measured."}}, "run_times": {"this_property": ["Our DFT code, r²SCAN single point (52 atoms, 8 k-points): 27 s on 4 vCPUs (AMD EPYC).", "Our DFT code, HSE06 single point with band energies (52 atoms, 4 k-points, bands at 1 k-point): 3.5 min on 32 vCPUs (AMD EPYC).", "Our DFT code, r²SCAN single point with band energies (52 atoms, 30 k-points, bands at 4 k-points): 26 s on 16 vCPUs (AMD EPYC).", "Our DFT code, r²SCAN DFPT Γ-point phonons, permittivity and Born charges with their ground state (52 atoms, 12 k-points, further k-points of its own for the field's response): 5.8 min on 16 vCPUs (AMD EPYC).", "pydefect, finite-size charge corrections, 11 runs: 2 to 3 s each on 4 vCPUs, summing to 24 s.", "Its runs, timed or not, include those on the perfect crystal, and the semilocal search for the defect's structures."]}}